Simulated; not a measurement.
{"series": "Responses to fields and strains: Ga0.75Sc0.25N with 8 X on cation sites, in a cell of 48 formula units, stress-free", "what_changes": "the element X", "about": "These values are gathered from the members' own records, and the series may have further members that aren't given here. A pair of members is compared in the methods that have both. The methods disagree on it if two put it in opposite orders, each by more than any stated margin, and it's otherwise too close to tell if one is within that margin. Signs are counted likewise. A percentage is null where the mean size is within the margin. Agreement between methods doesn't show that they're right.", "quantities": [{"quantity": "the wurtzite phase's static permittivity along c", "methods_and_checks": ["DFT, for one domain at 0 K, from structures that the learned potential PET-MAD proposed. Each functional has its own relaxations. Against measurements, the static permittivity of stress-free cells in r²SCAN+rVV10 had errors of +0 to +1% (2 values) in GaN."], "members": [{"member": "B", "r²SCAN+rVV10": 14.55, "r²SCAN": 14.62, "PBEsol": 15.38, "LDA": 15.0, "HSE06": 14.03}, {"member": "Y", "r²SCAN+rVV10": 15.5, "r²SCAN": 15.51, "PBEsol": 16.47, "LDA": 16.11, "HSE06": 14.97}, {"member": "La", "r²SCAN+rVV10": 16.99, "r²SCAN": 17.13, "PBEsol": 18.08, "LDA": 17.61, "HSE06": 16.33}, {"member": "Lu", "r²SCAN+rVV10": 14.56, "r²SCAN": 14.48, "PBEsol": 15.4, "LDA": 15.13, "HSE06": 14.05}, {"member": "Gd", "r²SCAN+rVV10": 15.42, "r²SCAN": 15.47, "PBEsol": 16.36, "LDA": 15.99, "HSE06": 14.92}, {"member": "In", "r²SCAN+rVV10": 12.78, "r²SCAN": 12.85, "PBEsol": 13.53, "LDA": 13.09, "HSE06": 12.32}, {"member": "Al", "r²SCAN+rVV10": 12.39, "r²SCAN": 12.44, "PBEsol": 13.12, "LDA": 12.77, "HSE06": 12.06}], "agreement": {"margin": 0.05, "all methods": {"on_each_member's_sign": {"agree": 7, "disagree": 0}, "on_each_pair's_order": {"agree": 19, "disagree": 1, "too_close_to_tell": 1}}, "r²SCAN against r²SCAN+rVV10": {"on_each_member's_sign": {"agree": 7, "disagree": 0}, "on_each_pair's_order": {"agree": 19, "disagree": 0, "too_close_to_tell": 2}, "mean_difference": 0.0443, "mean_absolute_difference_as_percent_of_the_mean_size": 0.5, "mean_absolute_difference_in_changes_between_members_as_percent_of_their_mean_size": 4.0}, "PBEsol against r²SCAN+rVV10": {"on_each_member's_sign": {"agree": 7, "disagree": 0}, "on_each_pair's_order": {"agree": 20, "disagree": 0, "too_close_to_tell": 1}, "mean_difference": 0.879, "mean_absolute_difference_as_percent_of_the_mean_size": 6.0, "mean_absolute_difference_in_changes_between_members_as_percent_of_their_mean_size": 8.1}, "LDA against r²SCAN+rVV10": {"on_each_member's_sign": {"agree": 7, "disagree": 0}, "on_each_pair's_order": {"agree": 20, "disagree": 0, "too_close_to_tell": 1}, "mean_difference": 0.501, "mean_absolute_difference_as_percent_of_the_mean_size": 3.4, "mean_absolute_difference_in_changes_between_members_as_percent_of_their_mean_size": 7.5}, "HSE06 against r²SCAN+rVV10": {"on_each_member's_sign": {"agree": 7, "disagree": 0}, "on_each_pair's_order": {"agree": 19, "disagree": 0, "too_close_to_tell": 2}, "mean_difference": -0.501, "mean_absolute_difference_as_percent_of_the_mean_size": 3.4, "mean_absolute_difference_in_changes_between_members_as_percent_of_their_mean_size": 5.7}}}, {"quantity": "the wurtzite phase's e33, in C/m²", "methods_and_checks": ["DFT, for one domain at 0 K, from structures that the learned potential PET-MAD proposed. Each functional has its own relaxations. This quantity wasn't checked against measurements in GaN."], "members": [{"member": "B", "r²SCAN+rVV10": 1.51, "r²SCAN": 1.42, "PBEsol": 1.51, "LDA": 1.59, "HSE06": 1.52}, {"member": "Y", "r²SCAN+rVV10": 2.3, "r²SCAN": 2.19, "PBEsol": 2.34, "LDA": 2.46, "HSE06": 2.23}, {"member": "La", "r²SCAN+rVV10": 1.69, "r²SCAN": 1.6, "PBEsol": 1.74, "LDA": 1.83, "HSE06": 1.63}, {"member": "Lu", "r²SCAN+rVV10": 2.3, "r²SCAN": 2.16, "PBEsol": 2.29, "LDA": 2.45, "HSE06": 2.18}, {"member": "Gd", "r²SCAN+rVV10": 2.1, "r²SCAN": 2.0, "PBEsol": 2.14, "LDA": 2.25, "HSE06": 2.02}, {"member": "In", "r²SCAN+rVV10": 1.51, "r²SCAN": 1.41, "PBEsol": 1.44, "LDA": 1.54, "HSE06": 1.42}, {"member": "Al", "r²SCAN+rVV10": 1.67, "r²SCAN": 1.59, "PBEsol": 1.66, "LDA": 1.76, "HSE06": 1.62}], "agreement": {"margin": 0.015, "all methods": {"on_each_member's_sign": {"agree": 7, "disagree": 0}, "on_each_pair's_order": {"agree": 18, "disagree": 0, "too_close_to_tell": 3}}, "r²SCAN against r²SCAN+rVV10": {"on_each_member's_sign": {"agree": 7, "disagree": 0}, "on_each_pair's_order": {"agree": 18, "disagree": 0, "too_close_to_tell": 3}, "mean_difference": -0.101, "mean_absolute_difference_as_percent_of_the_mean_size": 5.4, "mean_absolute_difference_in_changes_between_members_as_percent_of_their_mean_size": 5.3}, "PBEsol against r²SCAN+rVV10": {"on_each_member's_sign": {"agree": 7, "disagree": 0}, "on_each_pair's_order": {"agree": 19, "disagree": 0, "too_close_to_tell": 2}, "mean_difference": 0.00571, "mean_absolute_difference_as_percent_of_the_mean_size": 1.7, "mean_absolute_difference_in_changes_between_members_as_percent_of_their_mean_size": 11.6}, "LDA against r²SCAN+rVV10": {"on_each_member's_sign": {"agree": 7, "disagree": 0}, "on_each_pair's_order": {"agree": 19, "disagree": 0, "too_close_to_tell": 2}, "mean_difference": 0.114, "mean_absolute_difference_as_percent_of_the_mean_size": 6.1, "mean_absolute_difference_in_changes_between_members_as_percent_of_their_mean_size": 13.5}, "HSE06 against r²SCAN+rVV10": {"on_each_member's_sign": {"agree": 7, "disagree": 0}, "on_each_pair's_order": {"agree": 18, "disagree": 0, "too_close_to_tell": 3}, "mean_difference": -0.0657, "mean_absolute_difference_as_percent_of_the_mean_size": 3.7, "mean_absolute_difference_in_changes_between_members_as_percent_of_their_mean_size": 11.2}}}, {"quantity": "the wurtzite phase's d33 with its plane clamped, in pm/V", "methods_and_checks": ["DFT, for one domain at 0 K, from structures that the learned potential PET-MAD proposed. Each functional has its own relaxations. This quantity wasn't checked against measurements in GaN."], "members": [{"member": "B", "r²SCAN+rVV10": 5.52, "r²SCAN": 5.24, "PBEsol": 5.8, "LDA": 5.75, "HSE06": 5.54}, {"member": "Y", "r²SCAN+rVV10": 12.22, "r²SCAN": 11.65, "PBEsol": 13.39, "LDA": 13.39, "HSE06": 11.84}, {"member": "La", "r²SCAN+rVV10": 8.1, "r²SCAN": 7.69, "PBEsol": 8.93, "LDA": 8.93, "HSE06": 7.76}, {"member": "Lu", "r²SCAN+rVV10": 12.34, "r²SCAN": 11.46, "PBEsol": 13.14, "LDA": 13.47, "HSE06": 11.5}, {"member": "Gd", "r²SCAN+rVV10": 10.72, "r²SCAN": 10.21, "PBEsol": 11.65, "LDA": 11.69, "HSE06": 10.26}, {"member": "In", "r²SCAN+rVV10": 6.07, "r²SCAN": 5.69, "PBEsol": 6.08, "LDA": 6.16, "HSE06": 5.57}, {"member": "Al", "r²SCAN+rVV10": 6.3, "r²SCAN": 5.96, "PBEsol": 6.63, "LDA": 6.73, "HSE06": 6.03}], "agreement": {"margin": 0.05, "all methods": {"on_each_member's_sign": {"agree": 7, "disagree": 0}, "on_each_pair's_order": {"agree": 19, "disagree": 1, "too_close_to_tell": 1}}, "r²SCAN against r²SCAN+rVV10": {"on_each_member's_sign": {"agree": 7, "disagree": 0}, "on_each_pair's_order": {"agree": 20, "disagree": 1}, "mean_difference": -0.481, "mean_absolute_difference_as_percent_of_the_mean_size": 5.5, "mean_absolute_difference_in_changes_between_members_as_percent_of_their_mean_size": 6.4}, "PBEsol against r²SCAN+rVV10": {"on_each_member's_sign": {"agree": 7, "disagree": 0}, "on_each_pair's_order": {"agree": 20, "disagree": 1}, "mean_difference": 0.621, "mean_absolute_difference_as_percent_of_the_mean_size": 7.1, "mean_absolute_difference_in_changes_between_members_as_percent_of_their_mean_size": 14.2}, "LDA against r²SCAN+rVV10": {"on_each_member's_sign": {"agree": 7, "disagree": 0}, "on_each_pair's_order": {"agree": 21, "disagree": 0}, "mean_difference": 0.693, "mean_absolute_difference_as_percent_of_the_mean_size": 7.9, "mean_absolute_difference_in_changes_between_members_as_percent_of_their_mean_size": 15.0}, "HSE06 against r²SCAN+rVV10": {"on_each_member's_sign": {"agree": 7, "disagree": 0}, "on_each_pair's_order": {"agree": 19, "disagree": 1, "too_close_to_tell": 1}, "mean_difference": -0.396, "mean_absolute_difference_as_percent_of_the_mean_size": 4.6, "mean_absolute_difference_in_changes_between_members_as_percent_of_their_mean_size": 8.5}}}, {"quantity": "the wurtzite phase's thickness coupling kt², in %", "methods_and_checks": ["DFT, for one domain at 0 K, from structures that the learned potential PET-MAD proposed. Each functional has its own relaxations. This quantity wasn't checked against measurements in GaN."], "members": [{"member": "B", "r²SCAN+rVV10": 6.1, "r²SCAN": 5.4, "PBEsol": 6.1, "LDA": 6.4, "HSE06": 6.3}, {"member": "Y", "r²SCAN+rVV10": 17.0, "r²SCAN": 15.7, "PBEsol": 17.7, "LDA": 18.8, "HSE06": 16.6}, {"member": "La", "r²SCAN+rVV10": 8.3, "r²SCAN": 7.5, "PBEsol": 8.8, "LDA": 9.5, "HSE06": 8.0}, {"member": "Lu", "r²SCAN+rVV10": 18.0, "r²SCAN": 16.2, "PBEsol": 18.1, "LDA": 19.7, "HSE06": 16.8}, {"member": "Gd", "r²SCAN+rVV10": 14.2, "r²SCAN": 13.0, "PBEsol": 14.7, "LDA": 15.7, "HSE06": 13.6}, {"member": "In", "r²SCAN+rVV10": 7.5, "r²SCAN": 6.6, "PBEsol": 6.8, "LDA": 7.6, "HSE06": 6.7}, {"member": "Al", "r²SCAN+rVV10": 8.8, "r²SCAN": 7.9, "PBEsol": 8.7, "LDA": 9.5, "HSE06": 8.4}], "agreement": {"margin": 0.15, "all methods": {"on_each_member's_sign": {"agree": 7, "disagree": 0}, "on_each_pair's_order": {"agree": 20, "disagree": 0, "too_close_to_tell": 1}}, "r²SCAN against r²SCAN+rVV10": {"on_each_member's_sign": {"agree": 7, "disagree": 0}, "on_each_pair's_order": {"agree": 21, "disagree": 0}, "mean_difference": -1.09, "mean_absolute_difference_as_percent_of_the_mean_size": 9.5, "mean_absolute_difference_in_changes_between_members_as_percent_of_their_mean_size": 7.6}, "PBEsol against r²SCAN+rVV10": {"on_each_member's_sign": {"agree": 7, "disagree": 0}, "on_each_pair's_order": {"agree": 20, "disagree": 0, "too_close_to_tell": 1}, "mean_difference": 0.143, "mean_absolute_difference_as_percent_of_the_mean_size": 3.3, "mean_absolute_difference_in_changes_between_members_as_percent_of_their_mean_size": 9.7}, "LDA against r²SCAN+rVV10": {"on_each_member's_sign": {"agree": 7, "disagree": 0}, "on_each_pair's_order": {"agree": 20, "disagree": 0, "too_close_to_tell": 1}, "mean_difference": 1.04, "mean_absolute_difference_as_percent_of_the_mean_size": 9.1, "mean_absolute_difference_in_changes_between_members_as_percent_of_their_mean_size": 14.4}, "HSE06 against r²SCAN+rVV10": {"on_each_member's_sign": {"agree": 7, "disagree": 0}, "on_each_pair's_order": {"agree": 21, "disagree": 0}, "mean_difference": -0.5, "mean_absolute_difference_as_percent_of_the_mean_size": 4.9, "mean_absolute_difference_in_changes_between_members_as_percent_of_their_mean_size": 8.9}}}, {"quantity": "the wurtzite phase's C33, in GPa", "methods_and_checks": ["DFT, for one domain at 0 K, from structures that the learned potential PET-MAD proposed. Each functional has its own relaxations. Against measurements, the stiffness of stress-free cells in r²SCAN+rVV10 had errors of −2 to +5% (5 values) in GaN."], "members": [{"member": "B", "r²SCAN+rVV10": 272.0, "r²SCAN": 271.0, "PBEsol": 261.0, "LDA": 276.0, "HSE06": 275.0}, {"member": "Y", "r²SCAN+rVV10": 188.0, "r²SCAN": 188.0, "PBEsol": 175.0, "LDA": 184.0, "HSE06": 188.0}, {"member": "La", "r²SCAN+rVV10": 208.0, "r²SCAN": 208.0, "PBEsol": 195.0, "LDA": 205.0, "HSE06": 210.0}, {"member": "Lu", "r²SCAN+rVV10": 186.0, "r²SCAN": 189.0, "PBEsol": 175.0, "LDA": 182.0, "HSE06": 189.0}, {"member": "Gd", "r²SCAN+rVV10": 196.0, "r²SCAN": 196.0, "PBEsol": 183.0, "LDA": 193.0, "HSE06": 197.0}, {"member": "In", "r²SCAN+rVV10": 248.0, "r²SCAN": 249.0, "PBEsol": 237.0, "LDA": 250.0, "HSE06": 254.0}, {"member": "Al", "r²SCAN+rVV10": 266.0, "r²SCAN": 266.0, "PBEsol": 250.0, "LDA": 262.0, "HSE06": 268.0}], "agreement": {"margin": 1.5, "all methods": {"on_each_member's_sign": {"agree": 7, "disagree": 0}, "on_each_pair's_order": {"agree": 20, "disagree": 0, "too_close_to_tell": 1}}, "r²SCAN against r²SCAN+rVV10": {"on_each_member's_sign": {"agree": 7, "disagree": 0}, "on_each_pair's_order": {"agree": 20, "disagree": 0, "too_close_to_tell": 1}, "mean_difference": 0.429, "mean_absolute_difference_as_percent_of_the_mean_size": 0.3, "mean_absolute_difference_in_changes_between_members_as_percent_of_their_mean_size": 3.0}, "PBEsol against r²SCAN+rVV10": {"on_each_member's_sign": {"agree": 7, "disagree": 0}, "on_each_pair's_order": {"agree": 20, "disagree": 0, "too_close_to_tell": 1}, "mean_difference": -12.6, "mean_absolute_difference_as_percent_of_the_mean_size": 5.6, "mean_absolute_difference_in_changes_between_members_as_percent_of_their_mean_size": 4.5}, "LDA against r²SCAN+rVV10": {"on_each_member's_sign": {"agree": 7, "disagree": 0}, "on_each_pair's_order": {"agree": 21, "disagree": 0}, "mean_difference": -1.71, "mean_absolute_difference_as_percent_of_the_mean_size": 1.5, "mean_absolute_difference_in_changes_between_members_as_percent_of_their_mean_size": 7.9}, "HSE06 against r²SCAN+rVV10": {"on_each_member's_sign": {"agree": 7, "disagree": 0}, "on_each_pair's_order": {"agree": 20, "disagree": 0, "too_close_to_tell": 1}, "mean_difference": 2.43, "mean_absolute_difference_as_percent_of_the_mean_size": 1.1, "mean_absolute_difference_in_changes_between_members_as_percent_of_their_mean_size": 4.9}}}]}